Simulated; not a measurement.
{"formula": "RhAsCl2", "space_group": "P3m1", "property": "spin–orbit splittings at the band edges", "method": {"name": "r²SCAN with spin–orbit coupling", "program": "dft", "known_error": "In our tests on 11 semiconductors with no atom heavier than tellurium, r²SCAN's split-off energies were typically 5% under the measured ones (in Carrier and Wei, arXiv:cond-mat/0403409), while its gaps are usually too narrow, and its spin splittings have had only one test against measurement (Sakano et al., arXiv:1205.3005)."}, "notes": ["The bands, and so the gap, were made self-consistent with spin–orbit coupling, with no atom moved.", "Coordinates of k are in the reciprocal axes of the conventional cell.", "The remaining notes are on the crystal's structure and ground state.", "In our tests on compounds of Rh, Ir, Pd, Pt or Au with oxygen or a halogen, the gap in r²SCAN+rVV10 was typically 30 to 50% narrower than HSE06's, which may itself be too wide."], "values": {"r²SCAN_gap_without_the_coupling_eV": 1.62, "r²SCAN_gap_with_the_coupling_eV": 1.55, "valence_top_at": "near k = (0.29, 0, 0.19)", "conduction_bottom_at": "H", "valence_spin_splitting_meV": 51, "conduction_spin_splitting_meV": 23}, "structure": {"cell": {"a": 3.598, "c": 7.644}, "sites": [["Rh", "1a", 0, 0, 0], ["As", "1b", "1/3", "2/3", 0.1436], ["Cl", "1b", "1/3", "2/3", 0.4242], ["Cl", "1c", "2/3", "1/3", 0.8023]], "relaxed_in": "r²SCAN+rVV10", "starting_structure": "a calculated one from the Alexandria database"}, "ground_state": {"method": "r²SCAN+rVV10", "program": "dft", "energy_above_hull_meV_per_atom": 1, "magnetic_order": "none"}, "notes_on_the_results": {"notes": ["Without the coupling, neither edge is a threefold level that lies clear of the other bands, so no split-off energy is given.", "Spins at the valence edge: the band's two branches lie 51 meV apart. The edge is a valley away from the k-points at which time reversal makes them meet, so it has no linear coefficient. Of such points the band comes nearest to the edge at L, 356 meV lower, near which its branches part by 2αk, with α of 0.09 eV Å along [0 1 0], 0.06 roughly along [3 1 1], and next to nothing at right angles to both.", "Spins at the conduction edge: the band's two branches lie 23 meV apart, with their spins along [0 0 1]. The edge is a valley away from the k-points at which time reversal makes them meet, so it has no linear coefficient."]}, "run_times": {"this_property": ["r²SCAN single point, 2 runs (4 atoms): 6 s (144 k-points) and 9 s (540 k-points) on 4 vCPUs (Intel Xeon).", "r²SCAN single point with band energies, 3 runs (4 atoms, 144 k-points): from 6 s (bands at 15 k-points) to 11 s (bands at 102 k-points) on 4 vCPUs (Intel Xeon), summing to 25 s.", "r²SCAN+SOC single point with band energies (4 atoms, 144 k-points, with a search for the band edges over many further k-points): 7 s on 16 vCPUs (Intel Xeon).", "Together these used 4.5 vCPU-minutes."]}}